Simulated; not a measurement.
{"material": "perovskite CaTiO₃ with 1 Ca vacancy and 1 O vacancy in 8 formula units, in the lowest arrangement found, stress-free", "wanted": "its permittivity, soft modes and gap, as a capacitor's dielectric", "series": ["perovskite ATiO₃ with 1 A vacancy and 1 O vacancy in 8 formula units, in the lowest arrangement found, stress-free: A changes"], "method": "Plane-wave PAW DFT in VASP 6.6.1 (a patched build, r10), at 0 K and without spin, in a neutral periodic cell, Ca₇Ti₈O₂₃. It has a cutoff of 600 eV, mostly the GW potentials, a correction for Pulay stress, and 8 k-points, moved a quarter of a step off Γ. The learned potential PET-MAD relaxed all 2 distinct arrangements of the added and missing atoms. It then searched for distortions from 35 shaken starts, and PBEsol relaxed its lowest 3 minima and went on from the lowest. Each functional relaxed the atoms and the lattice itself, and went on downhill wherever a vibration at Γ was unstable, alone or with a strain, whose stiffness was taken from the learned potential. So only distortions with this cell's period were tried. PBEsol then relaxed the cell again from forms in which some or all of its oppositely polarised chains of octahedra were made parallel. None ended in another form of this phase that was clearly lower. Force constants are by central differences: along all 111 directions in PBEsol, and along the soft and polar ones (22 in r²SCAN+rVV10 and 27 in the LDA) in the others, with PBEsol's between the rest. Optical permittivities and Born charges are by perturbation theory, which VASP doesn't have for meta-GGAs. So each permittivity that is labelled r²SCAN+rVV10 has that functional's structure and forces, but PBEsol's optical part and Born charges on that structure. For fields of 1 MV/cm, the atoms are relaxed at fixed strain under the field's forces on their zero-field Born charges, with the symmetry that the field leaves. Gaps are on a finer mesh through Γ. A hybrid's is for the r²SCAN+rVV10 structure, as PBEsol's gap there plus the hybrid's change from it on a coarse mesh. The dielectric-dependent hybrid is PBE0 with its share of exact exchange set to 1 over PBEsol's mean optical permittivity there.", "definitions": "Permittivities are relative and at fixed strain, for one domain with classical ions at 0 K, and have no part from moving walls, hopping defects or carriers. a, b and c are the conventional axes of the ideal perovskite structure, as this cell deforms them. Where it shears them, values along a, b and c are along the three perpendicular directions that lie nearest to them. A mean is a third of the trace. A numerical range is for every force constant being 0.1 eV/Å² stiffer or softer, and a permittivity is given as over a value where a direction that carries a dipole is too flat to resolve. The permittivity between two fields is the change in electric displacement over the change in field, each applied to the relaxed cell. An axis's soft mode is the lowest transverse vibration that gives at least a tenth of the ions' permittivity along it, or else the one that gives most. Where several give about a tenth, a slight change in the forces can change which that is. A negative frequency is an imaginary one. A polar distortion is one that allows a polarisation which the ions on their ideal sites wouldn't, and may be only a dopant's off-centring. Shifts are from the nearest ideal sites, less the anions' mean shift. Their polarisation has no part from the electrons, and includes that of the atoms that move around a dopant or vacancy, which isn't ferroelectricity. Space groups hold within 0.012 Å, and coordinations are Hoppe's effective ones. A cell's framework is the bonds of the cations on Ti's sites, up to 1.3 times each one's mean length. The cell counts as its phase while it keeps most of the ideal framework's bonds, gains few others, and keeps roughly its shape, so it may be tilted, distorted, or rebuilt around a dopant.", "known_errors": ["Against measurements, where the first method is judged by marks that were set beforehand. In these checks alone, a cell with any polar distortion counts as having a 1/ε of 0, since none of the measured crystals is ferroelectric.", "1/ε of titanates and KTaO₃ at room temperature, in r²SCAN+rVV10, PBEsol and the LDA: 5 values are off by a mean 46%, 61% and 32%, or with signs −43%, −61% and −12% (mark 20%). That misses. Scored again afterwards, with each polar cell's own permittivity: 5 values are off by a mean 36%, 42% and 32%, or with signs −33%, −41% and −12%.", "1/ε of rutile, titanates and BaZrO₃ under 50 K, in r²SCAN+rVV10, PBEsol and the LDA: 6 values are off by a mean 32%, 49% and 31%, or with signs −27%, −49% and −2.7% (mark 20%). That misses.", "1/ε between undoped oxides or their axes, in r²SCAN+rVV10, PBEsol and the LDA: 20 changes are off by 23%, 24% and 26% of their mean size (mark 50%); the sign is right in 20, 20 and 20 of 20 (mark 80%). That passes. Scored again afterwards, with each polar cell's own permittivity: 20 changes are off by 24%, 26% and 26% of their mean size; the sign is right in 20, 19 and 20 of 20.", "1/ε with doping or alloying, in rutile, perovskites and MgO, where Al in rutile has only a sign, in r²SCAN+rVV10, PBEsol and the LDA: 7 changes are off by 132%, 122% and 136% of their mean size (mark 50%); the sign is right in 8, 5 and 7 of 10 (mark 80%). That misses. Scored again afterwards, with each polar cell's own permittivity: 7 changes are off by 62%, 72% and 63% of their mean size; the sign is right in 8, 6 and 7 of 10.", "Whether a crystal, alloy or strained film is ferroelectric when cold, in r²SCAN+rVV10, PBEsol and the LDA: it's right in 17, 15 and 17 of 19 (mark 80%). That passes.", "SrTiO₃'s permittivity between ±1 MV/cm at room temperature, from a fit that is probably extrapolated, and which of two directions in rutile a field lowers more, in r²SCAN+rVV10, PBEsol and the LDA: 1 value is off by 39%, 54% and 17%, or with signs 39%, 54% and 17% (mark 30%); the sign is right in 1, 1 and 1 of 1 (mark 100%). That misses.", "Undoped oxides' soft modes at room temperature, in r²SCAN+rVV10, PBEsol and the LDA: 11 values are off by a mean 17%, 27% and 15%, or with signs −14%, −27% and −9% (mark 15%). That misses.", "Undoped oxides' lattice constants at room temperature, in r²SCAN+rVV10, PBEsol and the LDA: 12 values are off by a mean 0.2%, 0.3% and 1.2%, or with signs −0.2%, −0.3% and −1.2% (mark 0.5%). That passes.", "Undoped oxides' optical permittivity, which for the first method is PBEsol's on its structure, in r²SCAN+rVV10, PBEsol and the LDA: 7 values are off by a mean 15%, 16% and 15%, or with signs 15%, 16% and 15% (mark 10%). That misses.", "Undoped oxides' gaps, mostly optical ones, in HSE06, the dielectric-dependent hybrid, r²SCAN+rVV10, PBEsol and the LDA: 18 values are off by a mean 8%, 6%, 29%, 42% and 40%, or with signs −2.6%, 3.0%, −29%, −42% and −40% (mark 10%); 11 changes are off by 38%, 20%, 38%, 48% and 43% of their mean size (mark 50%); the sign is right in 10, 11, 10, 9 and 10 of 11 (mark 80%). That passes.", "Undoped CaTiO₃'s permittivity in r²SCAN+rVV10 is about 290 to 590 along its axes, against a measured 170 at room temperature (quoted by Železný and others).", "A ferroelectric cell's permittivity is that of one frozen domain. So a dopant or strain that makes it more polar can lower it here, and yet raise it at room temperature, by bringing the Curie point nearer. No such permittivity has a check against measurements.", "A finer k-mesh moved a soft mode's force constant by up to 0.1 eV/Å² in rutile, anatase and SrTiO₃, which is about 3% of a permittivity of 100, and 30% of one of 1,000. Equivalent axes can differ by as much. Four cases were repeated whole on finer meshes, which moved their gaps by under 1%.", "In the first 63 repeats in Quantum ESPRESSO, with other potentials, PBEsol's 1/ε differed by a median 3%. Soft crystals differed more: KTaO₃'s permittivity was about 330 here and 2,500 there, and BaO's 109 and 75.", "A doped cell is one arrangement, and not an average over them. So the arrangement, and the cell's shape, can decide the sign of a change, and of a trend with the share.", "The learned potential slightly favours polar forms. Of the first 135 cells that were searched again from another seed, two ended lower, by 1 and 4 meV per formula unit. "], "doubts": ["Some of these results are doubtful; see the notes after them."], "static_permittivity_along_a_b_c": {"r²SCAN+rVV10": [120, 46.7, 70.2], "PBEsol": [99.7, 46.6, 74.3], "LDA": [254, 49.7, 66.3]}, "mean_static_permittivity": {"r²SCAN+rVV10": 78.9, "PBEsol": 73.5, "LDA": 123}, "principal_static_permittivities": {"r²SCAN+rVV10": [42.6, 73.4, 121], "PBEsol": [42.9, 76.5, 101], "LDA": [45.3, 70.7, 254]}, "optical_permittivity_along_a_b_c": {"PBEsol on the r²SCAN+rVV10 structure": [5.62, 5.78, 5.82], "PBEsol": [5.58, 5.75, 5.8], "LDA": [5.74, 5.94, 5.91]}, "along a (the most polarisable axis in PBEsol)": {"static_permittivity's_numerical_range": {"r²SCAN+rVV10": [111, 130], "PBEsol": [93.8, 108], "LDA": [218, 308]}, "permittivity_between_fields_of_±1_MV_per_cm": {"r²SCAN+rVV10": 146, "PBEsol": 160, "LDA": 119}, "polarisation_gained_in_each_field_uC_per_cm2": {"r²SCAN+rVV10": [12.59, 13.12], "PBEsol": [14.06, 14.08], "LDA": [10.48, 10.48]}, "energy_stored_in_each_field_J_per_cm3": {"r²SCAN+rVV10": [3.67, 3.84], "PBEsol": [3.6, 3.7], "LDA": [3.99, 3.99]}}, "soft_mode_along_a_b_c_per_cm": {"r²SCAN+rVV10": [94, 237, 97], "PBEsol": [96, 270, 94], "LDA": [65, 237, 98]}, "its_share_of_the_ions'_permittivity": {"r²SCAN+rVV10": [0.6, 0.14, 0.11], "PBEsol": [0.22, 0.09, 0.23], "LDA": [0.85, 0.19, 0.22]}, "the_cell's_lowest_and_highest_optical_vibration_per_cm": {"PBEsol": [54, 844]}, "gap_eV": {"r²SCAN+rVV10": 2.88, "PBEsol": 2.5, "LDA": 2.46, "HSE06": 4.07, "dielectric-dependent hybrid": 4.1}, "dielectric-dependent_hybrid's_share_of_exact_exchange": 0.174, "space_group": {"r²SCAN+rVV10": "P1, with a polar distortion", "PBEsol": "P1, with a polar distortion", "LDA": "Pm, with a polar distortion"}, "a_b_c_A": {"r²SCAN+rVV10": [3.835, 3.818, 3.79], "PBEsol": [3.834, 3.816, 3.783], "LDA": [3.789, 3.772, 3.75]}, "angles_deg": {"r²SCAN+rVV10": [89.0, 90.0, 90.0], "PBEsol": [88.9, 90.0, 90.0], "LDA": [88.8, 90.0, 90.0]}, "volume_per_formula_unit_A3": {"r²SCAN+rVV10": 55.49, "PBEsol": 55.34, "LDA": 53.59}, "mean_polar_shift_of_Ti_along_a_b_c_A": {"r²SCAN+rVV10": [0.0, -0.108, 0.035], "PBEsol": [-0.001, -0.113, 0.036], "LDA": [0.0, -0.094, 0.029]}, "polarisation_of_the_ions'_shifts_by_formal_charges_uC_per_cm2": {"r²SCAN+rVV10": 17.9, "PBEsol": 18.6, "LDA": 16.3}, "mean_angle_at_the_anions_that_join_octahedra_deg": {"r²SCAN+rVV10": 154.9, "PBEsol": 154.5, "LDA": 154.0}, "what_explains_them_in_r²SCAN+rVV10": {"by_element": {"Ca": {"mean_bond_A": 2.459, "shortest_bond_A": 2.299, "coordination": 7.6, "largest_shift_A": 0.43, "mean_PBEsol_born_charge_along_a_b_c_e": [2.47, 2.45, 2.41]}, "Ti": {"mean_bond_A": 1.924, "shortest_bond_A": 1.822, "coordination": 5.4, "largest_shift_A": 0.23, "mean_PBEsol_born_charge_along_a_b_c_e": [6.02, 6.35, 6.47]}, "O": {"largest_shift_A": 0.7, "mean_PBEsol_born_charge_along_a_b_c_e": [-2.84, -2.95, -2.99]}}, "framework's_bonds": {"ideal": 46, "lost": 0, "new": 0}, "cations_on_the_sites_beside_each_anion_vacancy": ["Ti Ti"], "valence_edge": {"over_the_mean_potential_at_the_oxygen_cores_eV": 122.11, "elements'_shares": {"O": 0.95}}, "conduction_edge": {"over_the_mean_potential_at_the_oxygen_cores_eV": 124.99, "elements'_shares": {"Ti": 0.94, "O": 0.05}}}, "changes": {"from": "perovskite CaTiO₃, stress-free", "1000 over the mean static permittivity": {"r²SCAN+rVV10": 10.7, "PBEsol": 13.4, "LDA": 2.9, "methods_agree_on_the_sign": "yes", "note": "In PBEsol this change is only an estimate, since a direction in the cell that it's compared with is too flat to resolve. With a force constant of 0.02 eV/Å² there, 1000 over that cell's permittivity is 0.2, but it could be from 0 to 0.9."}, "the permittivity between fields of ±1 MV/cm along the most polarisable axis": {"r²SCAN+rVV10": -45.0, "PBEsol": -48.0, "LDA": -30.0, "methods_agree_on_the_sign": "yes"}, "the gap, in eV": {"r²SCAN+rVV10": 0.04, "PBEsol": 0.07, "LDA": 0.04, "HSE06": 0.1, "dielectric-dependent hybrid": 0.24, "methods_agree_on_the_sign": "yes"}}, "second_code": {"method": "PBEsol in Quantum ESPRESSO 7.5, with PseudoDojo's norm-conserving potentials at 100 Ry, on VASP's PBEsol structure and k-points. It has its own optical permittivity, Born charges and forces, with the ions free only along VASP's responses to fields. A negative inverse means that this structure is unstable there.", "1000_over_each_principal_static_permittivity": {"VASP": [9.9, 13.1, 23.3], "Quantum ESPRESSO": [10.4, 13.5, 23.8]}, "mean_optical_permittivity": {"VASP": 5.71, "Quantum ESPRESSO": 5.65}, "its_pressure_less_VASP's_GPa": -0.3}, "r²SCAN+rVV10_structure": {"cell_A": [[7.67, -0.002, 0.003], [-0.002, 7.636, 0.066], [0.003, 0.066, 7.58]], "fractional_positions": {"Ca": "0.0002 0.0209 0.0144; 0.0049 0.9916 0.5121; 0.9986 0.5249 0.0333; 0.4973 0.9489 0.0023; 0.4996 0.9785 0.4713; 0.5037 0.5043 0.9958; 0.4995 0.4820 0.4732", "Ti": "0.2503 0.2472 0.2517; 0.2742 0.2405 0.7602; 0.2430 0.7413 0.2579; 0.2443 0.7312 0.7450; 0.7555 0.2460 0.2552; 0.7272 0.2429 0.7593; 0.7559 0.7440 0.2570; 0.7487 0.7350 0.7416", "O": "0.1901 0.2927 0.9862; 0.9964 0.2030 0.2785; 0.2832 0.0080 0.2091; 0.2853 0.2204 0.5040; 0.1954 0.0143 0.7759; 0.2804 0.7212 0.9956; 0.9999 0.7886 0.2155; 0.2185 0.5035 0.2735; 0.2364 0.7995 0.4983; 0.0026 0.7075 0.7718; 0.3082 0.4976 0.7197; 0.8032 0.2960 0.9872; 0.4947 0.2954 0.2178; 0.7104 0.0094 0.2083; 0.7042 0.2241 0.5025; 0.5009 0.2009 0.8235; 0.8180 0.0225 0.7690; 0.7243 0.7264 0.9941; 0.4997 0.7267 0.2752; 0.7742 0.5045 0.2712; 0.7687 0.8033 0.4965; 0.5050 0.8053 0.7290; 0.6973 0.5000 0.7172"}}, "notes_on_the_results": {"doubts": ["The functionals differ more than twofold on the static permittivity along a (the most polarisable axis in PBEsol).", "The functionals end in different space groups, which adds to their differences.", "In r²SCAN+rVV10 and PBEsol a field of 1 MV/cm seems to switch the cell to another polarisation or form, which may even lie slightly lower, so the permittivity between the fields includes that jump, and may not be reversible.", "In r²SCAN+rVV10, PBEsol and the LDA the cell is polar, so its permittivity may be a frozen ferroelectric's, and far from that at room temperature."]}, "run_times": ["a search with the learned potential PET-MAD, 3 runs (20 to 38 atoms): 63 to 201 s each on 16 vCPUs (AMD EPYC, Intel Xeon).", "PBEsol permittivity and Born charges by perturbation theory in Quantum ESPRESSO (38 atoms): 2,704 s on 32 vCPUs (AMD EPYC).", "PBEsol forces on displaced atoms in Quantum ESPRESSO, 3 runs (38 atoms): 548 to 1,127 s each on 32 vCPUs (AMD EPYC, Intel Xeon)."]}